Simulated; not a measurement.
{"formula": "Ba2SrIn2O6", "space_group": "I4/mmm", "property": "lattice thermal conductivity", "of": {"temperature_K": 300}, "method": {"name": "the phonons' Boltzmann equation with three-phonon, four-phonon and isotope scattering, and wave-like tunnelling between branches, on forces from r²SCAN", "program": "The DFT code, phono3py 4.13 and FourPhonon 1.3, with our own scripts for the force constants", "known_error": "In our test of r²SCAN near 300 K on 7 crystals with such strongly damped phonons, it was typically a factor of 1.4 from the measured value, and mostly too low."}, "notes": ["The crystal is taken as perfectly ordered, and any mixing of its elements on one kind of site, as in a solid solution, would usually lower the conductivity, and greatly if their masses differ widely.", "The conductivity is a mean over directions, for the perfect lattice as it is at 0 K, whether or not that survives to this temperature.", "The force constants were fitted to the forces in 80 randomly displaced supercells, with Born charges found by perturbation theory with r²SCAN.", "The strongest bonds set the cubic forces' share, which says little of a loosely held atom.", "The carriers' medians are weighted by the heat that each mode carries, and that of the free path needn't be the product of the other two. These medians follow whichever modes still carry the heat, so more scattering can raise them.", "Branches are counted from the lowest at each wavevector.", "The phonons' mesh has 726 wavevectors, and a listed mode's share of the heat is that of all its equivalent wavevectors together. The modes nearest Γ also stand for the longer waves that the mesh misses, so their shares, and those of the lowest frequencies, depend on the mesh. The four-phonon rates are sampled at random, so the lifetime and share of a mode that is scattered mostly that way can be far off.", "Tunnelling between branches is in the conductivity, and is left out of the shares of the heat and of the medians.", "Wavevectors q are in the reciprocal axes of the conventional cell.", "The remaining notes are on the crystal's structure and ground state.", "The gap of an oxide of Zn, Cd, In or tetravalent Sn in r²SCAN is often half the real one."], "caution": "Some of these results are doubtful; see the notes after them.", "structure": {"cell": {"a": 4.164, "c": 21.046}, "sites": [["Ba", "4e", 0, 0, 0.1814], ["Sr", "2a", 0, 0, 0], ["In", "4e", 0, 0, 0.4033], ["O", "4e", 0, 0, 0.3038], ["O", "8g", 0, 0.5, 0.0775]], "relaxed_in": "r²SCAN", "starting_structure": "a calculated one, made by putting other elements into a structure from the Materials Project or the Crystallography Open Database and relaxing it with the learned potential PET-OMat"}, "values": {"conductivity_W_per_m_K": 2.3, "conductivity_by_axis_W_per_m_K": {"a": 2.6, "b": 2.6, "c": 1.5}, "isotopically_pure_conductivity_W_per_m_K": 2.3, "conductivity_in_100_nm_grains_W_per_m_K": 1.9, "conductivity_by_axis_within_one_100_nm_grain_W_per_m_K": {"a": 2.3, "b": 2.3, "c": 1.2}, "frequency_below_which_heat_is_carried_in_100_nm_grains_cm-1": {"50%": 77, "90%": 460}, "percent_of_heat_by_the_lowest_three_branches_in_100_nm_grains": 45, "lattice_thermal_diffusivity_mm2_per_s": 1.0, "isochoric_heat_capacity_MJ_per_m3_K": 2.16, "heat_carriers": {"median_free_path_nm": 7.1, "median_speed_km_per_s": 2.5, "median_lifetime_ps": 3.8, "percent_of_heat_capacity_that_carries_half_the_heat": 1.8}, "frequency_below_which_heat_is_carried_cm-1": {"50%": 60, "90%": 437}, "percent_of_heat_by_frequency_cm-1": {"0 to 100": 62, "100 to 200": 17, "200 to 300": 7, "300 to 400": 2, "400 to 500": 5, "500 to 600": 6, "over 600": 1}, "percent_of_heat_by_branch": {"1": 16, "2": 23, "3": 15, "4": 3, "5": 3, "6": 1, "7 to 33": 40}, "modes_that_carry_the_most_heat": [{"branch": 2, "at": "q = (1/11, 0, 0)", "equivalent_wavevectors": 4, "frequency_cm-1": 25, "speed_km_per_s": 3.2, "lifetime_ps": 28, "percent_of_heat": 4.1}, {"branch": 2, "at": "q = (1/11, 0, 1/3)", "equivalent_wavevectors": 8, "frequency_cm-1": 28, "speed_km_per_s": 3.0, "lifetime_ps": 20, "percent_of_heat": 3.8}, {"branch": 3, "at": "q = (1/11, 0, 0)", "equivalent_wavevectors": 4, "frequency_cm-1": 37, "speed_km_per_s": 4.8, "lifetime_ps": 12, "percent_of_heat": 3.7}, {"branch": 3, "at": "q = (1/11, 0, 1/3)", "equivalent_wavevectors": 8, "frequency_cm-1": 43, "speed_km_per_s": 4.3, "lifetime_ps": 8.4, "percent_of_heat": 3.4}, {"branch": 1, "at": "q = (1/11, 0, 0)", "equivalent_wavevectors": 4, "frequency_cm-1": 19, "speed_km_per_s": 2.6, "lifetime_ps": 31, "percent_of_heat": 2.9}, {"branch": 3, "at": "q = (0, 0, 1/3)", "equivalent_wavevectors": 2, "frequency_cm-1": 26, "speed_km_per_s": 4.9, "lifetime_ps": 26, "percent_of_heat": 2.7}, {"branch": 1, "at": "q = (1/11, 0, 1/3)", "equivalent_wavevectors": 8, "frequency_cm-1": 25, "speed_km_per_s": 2.6, "lifetime_ps": 16, "percent_of_heat": 2.4}, {"branch": 2, "at": "q = (1/11, 1/11, 1/3)", "equivalent_wavevectors": 8, "frequency_cm-1": 33, "speed_km_per_s": 2.8, "lifetime_ps": 13, "percent_of_heat": 1.9}], "heat_capacity_weighted_anharmonic_linewidth_percent_of_frequency": 5.4, "cubic_forces_at_classical_thermal_displacements_percent_of_harmonic": 18, "four_phonon_percent_of_heat_carrying_phonons_scattering": 16, "tunnelling_percent_of_conductivity": 18}, "ground_state": {"method": "r²SCAN", "program": "dft", "energy_above_hull_meV_per_atom": 0, "magnetic_order": "none"}, "notes_on_the_results": {"notes": ["The conductivity would be 19% higher without four-phonon scattering, and unchanged in the relaxation-time approximation.", "Our own correction for the longest sound waves, which phono3py's mesh samples poorly, gives 10% of the conductivity.", "The grains' walls are taken to scatter every phonon. The conductivity in grains includes 0.40 W/(m K) of tunnelling, which was calculated again with the walls' scattering added to the modes' widths. The values by axis within one grain include tunnelling.", "Tunnelling isn't calculated again for the mean values without four-phonon scattering and with one isotope of each element, but is held at 0.40 W/(m K).", "By the fitted force constants, the lowest optical mode at Γ is 61 cm⁻¹, moving the atoms mostly perpendicular to c, with 67% of its kinetic energy on Ba and 28% on In; and the lowest mode of the waves that double the cell, at the zone-boundary point q = (0, 0, 1), is 36 cm⁻¹, moving the atoms mostly perpendicular to c, with 66% of its kinetic energy on Ba and 26% on In. Under 40 cm⁻¹ the fit can be off by tens of cm⁻¹, and can hide a weak instability. A mode can be low because its atoms are heavy, so these shares needn't show which atom is held most loosely.", "At 300 K its phonons are strongly damped. Heat then also shifts their frequencies, which is left out, and can change the value by a third or more.", "A separate calculation of its harmonic spectrum, by frozen waves, found no imaginary mode at its own wavevectors."]}, "run_times": {"this_property": ["Drawing of randomly displaced supercells: 1 s on 4 vCPUs (AMD EPYC).", "r²SCAN single point, 60 runs: from 8 s (44 atoms, 12 k-points) to 25 s (55 atoms, 3×3×3 k-mesh) on 16 vCPUs (AMD EPYC), summing to 11 min.", "r²SCAN single point, 24 runs: from 16 s (33 atoms, 12 k-points) to 23 s (44 atoms, 2×2×2 k-mesh) on 4 vCPUs (AMD EPYC), summing to 7.8 min.", "r²SCAN DFPT permittivity and Born charges with their ground state (11 atoms, 100 k-points, further k-points of its own for the field's response): 15 s on 16 vCPUs (AMD EPYC).", "phono3py and FourPhonon, phonon Boltzmann transport with three-phonon scattering and randomly sampled four-phonon processes, after a fit of force constants to given forces (11 atoms, 726 three-phonon q-points): 3.9 min on 16 vCPUs (AMD EPYC).", "Together these used 4.5 vCPU-hours."]}}